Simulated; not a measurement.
{"formula": "ZrTi2Ni4As4", "space_group": "Pm", "property": "orbital make-up of the electronic states", "method": {"name": "r²SCAN, with Löwdin's projections of the states", "program": "our DFT code", "known_error": "In our tests on 61 crystals, our DFT code and VASP agreed within 0.05 eV on a centre and 1 point on a share nine times in ten, but another choice of orbitals often changes a share by 10 to 60% of itself, and typically moves a centre by 0.1 eV, or by 0.3 for an early metal's d and 0.7 for a metal's p."}, "notes": ["Our DFT code projects the states on free atoms' orbitals, made orthogonal by Löwdin's method, and our own script averages over energy, so counts and shares are approximate.", "A shell's centre is the mean energy of the middle 80% of its filled states, over all its element's atoms, and its marks are the means around their 10% and 90% points. Its count includes its share of the bonds, so a formally empty shell has one too.", "Energies are from the Fermi level, and states are counted down to −12 eV, or −17 for Zr 4d, Ti 3d, As 4s and As 4p. A shell may have gaps between its marks, so its centre is a mean and needn't be a level. Weight in a distant band can pull a mark far out, and the centre too.", "Densities of states are of both spins, and are converged to about 5%, except beside narrow peaks and in dips. Those at the Fermi level are averaged over about 0.1 eV, so beside a steep edge they take in its tail.", "The rest of the states lies in shells that aren't named, such as most elements' outer s, or in no orbital, as between the atoms. Most metals' empty p shells aren't projected on, so their neighbours' counts and shares take in part of that weight."], "values": {"filled_shells": {"Zr 4d": {"electrons_per_atom": 3.3, "centre_eV": -3.11, "lower_mark_eV": null, "upper_mark_eV": -0.7}, "Ti 3d": {"electrons_per_atom": 3.0, "centre_eV": -2.31, "lower_mark_eV": -6.2, "upper_mark_eV": -0.5}, "Ni 3d": {"electrons_per_atom": 8.9, "centre_eV": -2.34, "lower_mark_eV": -4.2, "upper_mark_eV": -1.0}, "As 4s": {"electrons_per_atom": 1.6, "centre_eV": -12.24, "lower_mark_eV": -13.1, "upper_mark_eV": -8.6}, "As 4p": {"electrons_per_atom": 3.8, "centre_eV": -4.46, "lower_mark_eV": -6.5, "upper_mark_eV": -1.5}}, "states_at_the_fermi_level_per_eV_per_atom": 0.2, "mean_states_per_eV_per_atom_in_ranges_from_the_fermi_level": {"−1.5 to 0 eV": 0.69, "−0.3 to 0 eV": 0.19, "0 to 0.3 eV": 0.61, "0 to 1.5 eV": 0.7}, "shares_at_the_fermi_level_percent": {"Ti 3d": 41, "Ni 3d": 32, "As 4p": 12, "Zr 4d": 10, "As 4s": 1, "the rest": 4}, "states_at_the_fermi_level_per_eV_per_atom_of_its_element": {"Zr 4d": 0.23, "Ti 3d": 0.45, "Ni 3d": 0.18, "As 4s": 0.004, "As 4p": 0.065}}, "structure": {"cell": {"a": 6.268, "b": 3.711, "c": 7.095, "beta": 90.29}, "sites": [["Zr", "1a", 0, 0, 0], ["Ti", "1a", 0.4951, 0, 0.1359], ["Ti", "1b", 0.9387, 0.5, 0.6247], ["Ni", "1a", 0.0884, 0, 0.3772], ["Ni", "1a", 0.605, 0, 0.7525], ["Ni", "1b", 0.3193, 0.5, 0.8737], ["Ni", "1b", 0.835, 0.5, 0.2586], ["As", "1a", 0.235, 0, 0.6778], ["As", "1a", 0.7037, 0, 0.4374], ["As", "1b", 0.2273, 0.5, 0.215], ["As", "1b", 0.6951, 0.5, 0.9367]], "relaxed_in": "r²SCAN", "starting_structure": "a calculated one from the Open Quantum Materials Database"}, "ground_state": {"method": "r²SCAN", "program": "our DFT code", "energy_above_hull_meV_per_atom": 25, "magnetic_order": "none"}, "notes_on_the_results": {"notes": ["Part of Zr 4d lies far down, among the s bands, which pull its lower mark down to −8.1 eV, so that isn't given as a value.", "Within 1.5 eV of the Fermi level the density of states, per eV and atom and averaged over about 0.1 eV, is highest (1.12) at −0.60 eV. Within 1.5 eV of the Fermi level it is lowest (0.18) at −0.05 eV."]}, "run_times": {"this_property": ["Our DFT code, r²SCAN single point with density of states (11 atoms, 300 k-points, 1,980-point k-mesh for the density of states): 90 s on 16 vCPUs (AMD EPYC)."]}}